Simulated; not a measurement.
{"material": "amorphous Hf₀.₈Ti₀.₂O₁.₂₂N₀.₅₂ on 4H-SiC", "family": "amorphous insulators on GaN and silicon carbide", "design": {"channel": "4H-SiC", "host": "Hf", "guest": "Ti", "share": 0.2, "nitrogen": 0.3}, "what": "one periodic stack of amorphous Hf₀.₈Ti₀.₂O₁.₂₂N₀.₅₂ and 4H-SiC(0001), with two interfaces", "formula": "Hf29Ti7C120H24N22O51Si120", "method": "Quenched from the melt with the learned potential PET-MAD, and partly relaxed in r²SCAN with the channel's inner planes held. The barriers use this stack's line-up, HSE06 edges for the channel, and dielectric-dependent PBE0 edges for the vibrating glass. The channel is two mirrored halves, whose backs are capped with hydrogen and face each other across a gap.", "check_against_measurements": {"summary": "Barriers for holes were compared with 18 photoemission values from three groups, mostly of simple oxides on GaN. A change of insulator within one group's values was 0.63 eV off, against 1.03 eV for predicting no change, but among the metal oxides alone it was hardly better than predicting no change. Barriers for electrons failed the same check (1.6 eV off, no better than no change), and oxynitrides, the interface's own dipole and the other properties are unchecked.", "properties": {"barrier for holes": {"bar": "missed, with an error in a change of 0.63 eV, where 0.5 was allowed and predicting no change gives 1.03", "least_change_taken_as_resolved": "0.65 eV"}}, "failed": {"barrier for electrons": "an error in a change of 1.63 eV, against a bar of 0.50 and 1.60 for predicting no change"}}, "known_limit": "Against 12 measured cases on GaN and SiC, ten of this method's conduction edges were within about 0.8 eV, as often high as low. MgO's was about 3 eV too low, and that of an oxide of Al and Ti 1.5 eV too high. So a change in the barrier for electrons between insulators was no better than predicting none.", "caveats": ["By our own rule, a cell is partly crystallised if its cations' strongest Bragg peak is over half a perfect crystal's. Glassy ones have 0.15 to 0.4 of it, and some lie between.", "The hybrid's gaps of these glasses can miss those of real films by about 2 eV either way. Silica's is 9.9 eV against a measured 8.9 (Afanas'ev and Stesmans, 2000), and MgO's barriers on GaN are 2.3 eV for holes and 0.1 for electrons, against a measured 1.2 and 2.8 (Supardan and colleagues, 2019)."], "against_photoemission": "This very pair wasn't compared. In the check's HfO₂ on 4H-SiC, the insulator's conduction edge over the channel's valence edge is 0.23 eV above one group's measured value, and the barrier for holes is 0.57 eV above one group's measured value. Nitrogen moves the valence edge, and this design may miss by another amount.", "quench_ps": 13.8, "partly_crystallised": false, "strongest_bragg_peak_of_the_cations": 0.397, "barriers_ev": {"electrons": -0.218, "holes": 1.074}, "r2scan_gap_at_one_k_point_ev": 1.899, "largest_force_left_ev_angstrom": 0.105, "structure_from_learned_potential": {"lattice_angstrom": [[9.228, 5.328, 0.0], [-9.228, 5.328, 0.0], [0.0, 0.0, 43.598]], "sites_fractional": [["Si", 0.0003, 0.4983, 0.629], ["Si", 0.1683, 0.8349, 0.6281], ["Si", 0.0017, 0.9974, 0.6293], ["Si", 0.1619, 0.327, 0.6305], ["Si", 0.3312, 0.6634, 0.6296], ["Si", 0.3371, 0.1661, 0.6289], ["Si", 0.5038, 0.4961, 0.6266], ["Si", 0.6639, 0.826, 0.6289], ["Si", 0.501, 0.9978, 0.6287], ["Si", 0.6704, 0.3328, 0.6273], ["Si", 0.8355, 0.665, 0.6272], ["Si", 0.832, 0.1652, 0.63], ["C", 0.1672, 0.6664, 0.6148], ["C", 0.3355, 0.0003, 0.6145], ["C", 0.1687, 0.1645, 0.6153], ["C", 0.3323, 0.4958, 0.6156], ["C", 0.4986, 0.8296, 0.6145], ["C", 0.5016, 0.3296, 0.6136], ["C", 0.6676, 0.6642, 0.6132], ["C", 0.8332, 0.9973, 0.6156], ["C", 0.6672, 0.1647, 0.6142], ["C", 0.8351, 0.4986, 0.6135], ["C", 0.0019, 0.8334, 0.6137], ["C", 0.9992, 0.3307, 0.6147], ["Si", 0.1668, 0.6666, 0.5711], ["Si", 0.3337, 0.0002, 0.5709], ["Si", 0.1669, 0.1663, 0.5713], ["Si", 0.3325, 0.4992, 0.5714], ["Si", 0.4996, 0.8326, 0.5711], ["Si", 0.5, 0.3323, 0.5704], ["Si", 0.6668, 0.6667, 0.5704], ["Si", 0.8333, 0.9997, 0.5715], ["Si", 0.6671, 0.1663, 0.5709], ["Si", 0.8337, 0.4996, 0.5705], ["Si", 0.0004, 0.8337, 0.5706], ["Si", 0.9997, 0.3327, 0.5713], ["C", 0.1667, 0.5, 0.5565], ["C", 0.3333, 0.8333, 0.5565], ["C", 0.1667, 1.0, 0.5565], ["C", 0.3333, 0.3333, 0.5565], ["C", 0.5, 0.6667, 0.5565], ["C", 0.5, 0.1667, 0.5565], ["C", 0.6667, 0.5, 0.5565], ["C", 0.8333, 0.8333, 0.5565], ["C", 0.6667, 1.0, 0.5565], ["C", 0.8333, 0.3333, 0.5565], ["C", 0.0, 0.6667, 0.5565], ["C", 0.0, 0.1667, 0.5565], ["Si", 0.1667, 0.5, 0.5131], ["Si", 0.3333, 0.8333, 0.5131], ["Si", 0.1667, 1.0, 0.5131], ["Si", 0.3333, 0.3333, 0.5131], ["Si", 0.5, 0.6667, 0.5131], ["Si", 0.5, 0.1667, 0.5131], ["Si", 0.6667, 0.5, 0.5131], ["Si", 0.8333, 0.8333, 0.5131], ["Si", 0.6667, 1.0, 0.5131], ["Si", 0.8333, 0.3333, 0.5131], ["Si", 0.0, 0.6667, 0.5131], ["Si", 0.0, 0.1667, 0.5131], ["C", 0.1667, 0.6667, 0.4986], ["C", 0.3333, 0.0, 0.4986], ["C", 0.1667, 0.1667, 0.4986], ["C", 0.3333, 0.5, 0.4986], ["C", 0.5, 0.8333, 0.4986], ["C", 0.5, 0.3333, 0.4986], ["C", 0.6667, 0.6667, 0.4986], ["C", 0.8333, 0.0, 0.4986], ["C", 0.6667, 0.1667, 0.4986], ["C", 0.8333, 0.5, 0.4986], ["C", 0.0, 0.8333, 0.4986], ["C", 0.0, 0.3333, 0.4986], ["Si", 0.1667, 0.6667, 0.4553], ["Si", 0.3333, 0.0, 0.4553], ["Si", 0.1667, 0.1667, 0.4553], ["Si", 0.3333, 0.5, 0.4553], ["Si", 0.5, 0.8333, 0.4553], ["Si", 0.5, 0.3333, 0.4553], ["Si", 0.6667, 0.6667, 0.4553], ["Si", 0.8333, 0.0, 0.4553], ["Si", 0.6667, 0.1667, 0.4553], ["Si", 0.8333, 0.5, 0.4553], ["Si", 0.0, 0.8333, 0.4553], ["Si", 0.0, 0.3333, 0.4553], ["C", 1.0, 0.5, 0.441], ["C", 0.1667, 0.8333, 0.441], ["C", 0.0, 0.0, 0.441], ["C", 0.1667, 0.3333, 0.441], ["C", 0.3333, 0.6667, 0.441], ["C", 0.3333, 0.1667, 0.441], ["C", 0.5, 0.5, 0.441], ["C", 0.6667, 0.8333, 0.441], ["C", 0.5, 1.0, 0.441], ["C", 0.6667, 0.3333, 0.441], ["C", 0.8333, 0.6667, 0.441], ["C", 0.8333, 0.1667, 0.441], ["Si", 1.0, 0.5, 0.3976], ["Si", 0.1667, 0.8333, 0.3976], ["Si", 0.0, 0.0, 0.3976], ["Si", 0.1667, 0.3333, 0.3976], ["Si", 0.3333, 0.6667, 0.3976], ["Si", 0.3333, 0.1667, 0.3976], ["Si", 0.5, 0.5, 0.3976], ["Si", 0.6667, 0.8333, 0.3976], ["Si", 0.5, 1.0, 0.3976], ["Si", 0.6667, 0.3333, 0.3976], ["Si", 0.8333, 0.6667, 0.3976], ["Si", 0.8333, 0.1667, 0.3976], ["C", 0.1667, 0.6667, 0.3831], ["C", 0.3333, 0.0, 0.3831], ["C", 0.1667, 0.1667, 0.3831], ["C", 0.3333, 0.5, 0.3831], ["C", 0.5, 0.8333, 0.3831], ["C", 0.5, 0.3333, 0.3831], ["C", 0.6667, 0.6667, 0.3831], ["C", 0.8333, 0.0, 0.3831], ["C", 0.6667, 0.1667, 0.3831], ["C", 0.8333, 0.5, 0.3831], ["C", 0.0, 0.8333, 0.3831], ["C", 0.0, 0.3333, 0.3831], ["H", 0.1667, 0.6667, 0.3585], ["H", 0.3333, 0.0, 0.3585], ["H", 0.1667, 0.1667, 0.3585], ["H", 0.3333, 0.5, 0.3585], ["H", 0.5, 0.8333, 0.3585], ["H", 0.5, 0.3333, 0.3585], ["H", 0.6667, 0.6667, 0.3585], ["H", 0.8333, 0.0, 0.3585], ["H", 0.6667, 0.1667, 0.3585], ["H", 0.8333, 0.5, 0.3585], ["H", 0.0, 0.8333, 0.3585], ["H", 0.0, 0.3333, 0.3585], ["Si", 0.9953, 0.5046, 0.9987], ["Si", 0.1622, 0.839, 0.9988], ["Si", 0.9996, 0.006, 0.9996], ["Si", 0.168, 0.3397, 0.9996], ["Si", 0.3355, 0.6733, 0.9996], ["Si", 0.3309, 0.1708, 0.9995], ["Si", 0.5008, 0.5076, 0.9992], ["Si", 0.6691, 0.8404, 0.0011], ["Si", 0.4983, 0.0041, 0.0002], ["Si", 0.6611, 0.3371, 0.0015], ["Si", 0.8337, 0.6709, 0.9994], ["Si", 0.8313, 0.1733, 0.0011], ["C", 0.1654, 0.6712, 0.0126], ["C", 0.3306, 0.0039, 0.0138], ["C", 0.1662, 0.1719, 0.0143], ["C", 0.3332, 0.5058, 0.0139], ["C", 0.5004, 0.8381, 0.0148], ["C", 0.4953, 0.3375, 0.0143], ["C", 0.6679, 0.6713, 0.0142], ["C", 0.8344, 0.0071, 0.0145], ["C", 0.6641, 0.1701, 0.0149], ["C", 0.831, 0.5035, 0.0147], ["C", 0.9982, 0.8383, 0.0142], ["C", 0.0007, 0.3398, 0.0137], ["Si", 0.1663, 0.6673, 0.057], ["Si", 0.3325, 0.0006, 0.0574], ["Si", 0.1668, 0.1675, 0.0576], ["Si", 0.3333, 0.501, 0.0575], ["Si", 0.4998, 0.8339, 0.0579], ["Si", 0.4987, 0.334, 0.0577], ["Si", 0.667, 0.6671, 0.0575], ["Si", 0.8338, 0.0012, 0.0578], ["Si", 0.6662, 0.1669, 0.058], ["Si", 0.8333, 0.5009, 0.0577], ["Si", 0.9998, 0.8341, 0.0575], ["Si", 0.0005, 0.3348, 0.0575], ["C", 0.1667, 0.5, 0.0721], ["C", 0.3333, 0.8333, 0.0721], ["C", 0.1667, 1.0, 0.0721], ["C", 0.3333, 0.3333, 0.0721], ["C", 0.5, 0.6667, 0.0721], ["C", 0.5, 0.1667, 0.0721], ["C", 0.6667, 0.5, 0.0721], ["C", 0.8333, 0.8333, 0.0721], ["C", 0.6667, 1.0, 0.0721], ["C", 0.8333, 0.3333, 0.0721], ["C", 0.0, 0.6667, 0.0721], ["C", 0.0, 0.1667, 0.0721], ["Si", 0.1667, 0.5, 0.1155], ["Si", 0.3333, 0.8333, 0.1155], ["Si", 0.1667, 1.0, 0.1155], ["Si", 0.3333, 0.3333, 0.1155], ["Si", 0.5, 0.6667, 0.1155], ["Si", 0.5, 0.1667, 0.1155], ["Si", 0.6667, 0.5, 0.1155], ["Si", 0.8333, 0.8333, 0.1155], ["Si", 0.6667, 1.0, 0.1155], ["Si", 0.8333, 0.3333, 0.1155], ["Si", 0.0, 0.6667, 0.1155], ["Si", 0.0, 0.1667, 0.1155], ["C", 0.1667, 0.6667, 0.13], ["C", 0.3333, 0.0, 0.13], ["C", 0.1667, 0.1667, 0.13], ["C", 0.3333, 0.5, 0.13], ["C", 0.5, 0.8333, 0.13], ["C", 0.5, 0.3333, 0.13], ["C", 0.6667, 0.6667, 0.13], ["C", 0.8333, 0.0, 0.13], ["C", 0.6667, 0.1667, 0.13], ["C", 0.8333, 0.5, 0.13], ["C", 0.0, 0.8333, 0.13], ["C", 0.0, 0.3333, 0.13], ["Si", 0.1667, 0.6667, 0.1733], ["Si", 0.3333, 0.0, 0.1733], ["Si", 0.1667, 0.1667, 0.1733], ["Si", 0.3333, 0.5, 0.1733], ["Si", 0.5, 0.8333, 0.1733], ["Si", 0.5, 0.3333, 0.1733], ["Si", 0.6667, 0.6667, 0.1733], ["Si", 0.8333, 0.0, 0.1733], ["Si", 0.6667, 0.1667, 0.1733], ["Si", 0.8333, 0.5, 0.1733], ["Si", 0.0, 0.8333, 0.1733], ["Si", 0.0, 0.3333, 0.1733], ["C", 1.0, 0.5, 0.1876], ["C", 0.1667, 0.8333, 0.1876], ["C", 0.0, 0.0, 0.1876], ["C", 0.1667, 0.3333, 0.1876], ["C", 0.3333, 0.6667, 0.1876], ["C", 0.3333, 0.1667, 0.1876], ["C", 0.5, 0.5, 0.1876], ["C", 0.6667, 0.8333, 0.1876], ["C", 0.5, 1.0, 0.1876], ["C", 0.6667, 0.3333, 0.1876], ["C", 0.8333, 0.6667, 0.1876], ["C", 0.8333, 0.1667, 0.1876], ["Si", 1.0, 0.5, 0.231], ["Si", 0.1667, 0.8333, 0.231], ["Si", 0.0, 0.0, 0.231], ["Si", 0.1667, 0.3333, 0.231], ["Si", 0.3333, 0.6667, 0.231], ["Si", 0.3333, 0.1667, 0.231], ["Si", 0.5, 0.5, 0.231], ["Si", 0.6667, 0.8333, 0.231], ["Si", 0.5, 1.0, 0.231], ["Si", 0.6667, 0.3333, 0.231], ["Si", 0.8333, 0.6667, 0.231], ["Si", 0.8333, 0.1667, 0.231], ["C", 0.1667, 0.6667, 0.2455], ["C", 0.3333, 0.0, 0.2455], ["C", 0.1667, 0.1667, 0.2455], ["C", 0.3333, 0.5, 0.2455], ["C", 0.5, 0.8333, 0.2455], ["C", 0.5, 0.3333, 0.2455], ["C", 0.6667, 0.6667, 0.2455], ["C", 0.8333, 0.0, 0.2455], ["C", 0.6667, 0.1667, 0.2455], ["C", 0.8333, 0.5, 0.2455], ["C", 0.0, 0.8333, 0.2455], ["C", 0.0, 0.3333, 0.2455], ["H", 0.1667, 0.6667, 0.27], ["H", 0.3333, 0.0, 0.27], ["H", 0.1667, 0.1667, 0.27], ["H", 0.3333, 0.5, 0.27], ["H", 0.5, 0.8333, 0.27], ["H", 0.5, 0.3333, 0.27], ["H", 0.6667, 0.6667, 0.27], ["H", 0.8333, 0.0, 0.27], ["H", 0.6667, 0.1667, 0.27], ["H", 0.8333, 0.5, 0.27], ["H", 0.0, 0.8333, 0.27], ["H", 0.0, 0.3333, 0.27], ["O", 0.7181, 0.9527, 0.8491], ["Ti", 0.4725, 0.3954, 0.8086], ["Ti", 0.9834, 0.6894, 0.9323], ["Hf", 0.3597, 0.3458, 0.9329], ["Hf", 0.8063, 0.0698, 0.758], ["Hf", 0.5341, 0.542, 0.8687], ["O", 0.835, 0.1905, 0.963], ["Hf", 0.572, 0.1895, 0.7603], ["N", 0.1532, 0.8418, 0.9585], ["O", 0.2966, 0.893, 0.7193], ["O", 0.1327, 0.1436, 0.7209], ["Hf", 0.1065, 0.6807, 0.6993], ["Ti", 0.1379, 0.0113, 0.934], ["O", 0.367, 0.517, 0.9028], ["N", 0.9595, 0.8566, 0.8406], ["N", 0.8235, 0.165, 0.6702], ["O", 0.8159, 0.7321, 0.7774], ["N", 0.0023, 0.8506, 0.9051], ["N", 0.0231, 0.821, 0.718], ["O", 0.1715, 0.3367, 0.9614], ["Hf", 0.9954, 0.4544, 0.7558], ["N", 0.4955, 0.5173, 0.96], ["N", 1.0, 0.6271, 0.7855], ["O", 0.3561, 0.7257, 0.7926], ["O", 0.4712, 0.5037, 0.7758], ["N", 0.5053, 0.7593, 0.7279], ["O", 0.3271, 0.6548, 0.6678], ["O", 0.3016, 0.7967, 0.8459], ["O", 0.9618, 0.1019, 0.7886], ["O", 0.5083, 0.9963, 0.666], ["Hf", 0.3905, 0.831, 0.7511], ["N", 0.8316, 0.9846, 0.7183], ["O", 0.6104, 0.0428, 0.7351], ["Hf", 0.1362, 0.8452, 0.8694], ["O", 0.8494, 0.6747, 0.9617], ["N", 0.996, 0.5009, 0.6683], ["Hf", 0.6167, 0.6996, 0.7595], ["O", 0.4017, 0.4312, 0.7159], ["N", 0.6485, 0.5384, 0.8325], ["O", 0.3539, 0.6918, 0.9613], ["O", 0.4859, 0.9974, 0.9629], ["O", 0.8361, 0.0268, 0.9045], ["O", 0.475, 0.9981, 0.7857], ["Hf", 0.6493, 0.9771, 0.6933], ["Ti", 0.8468, 0.3629, 0.6932], ["Hf", 0.5405, 0.6997, 0.9355], ["O", 0.6342, 0.1912, 0.9039], ["N", 0.8406, 0.3053, 0.8464], ["Ti", 0.9897, 0.1785, 0.6961], ["O", 0.6776, 0.6499, 0.7195], ["O", 0.1748, 0.8487, 0.6659], ["N", 0.0459, 0.1701, 0.8469], ["O", 0.489, 0.3472, 0.8964], ["O", 0.6706, 0.3219, 0.7225], ["O", 0.4776, 0.6869, 0.8489], ["Hf", 0.8597, 0.6577, 0.8189], ["O", 0.6546, 0.8853, 0.7835], ["O", 0.5156, 0.4871, 0.6643], ["Hf", 0.4527, 0.1517, 0.8772], ["O", 0.277, 0.2364, 0.7936], ["Ti", 0.1823, 0.3118, 0.8698], ["Hf", 0.7931, 0.337, 0.9354], ["N", 0.6523, 0.8071, 0.6686], ["Hf", 0.3123, 0.6614, 0.8791], ["Hf", 0.2142, 0.0139, 0.7023], ["Ti", 0.9964, 0.7767, 0.7607], ["Hf", 0.9707, 0.4675, 0.8762], ["Hf", 0.8401, 0.8841, 0.8766], ["O", 0.0059, 0.9933, 0.6677], ["O", 0.1185, 0.937, 0.7803], ["Hf", 0.1105, 0.0571, 0.8162], ["O", 0.0114, 0.6411, 0.8462], ["N", 0.1559, 0.6929, 0.9026], ["Hf", 0.3339, 0.8524, 0.9356], ["O", 0.651, 0.3318, 0.9644], ["O", 0.3515, 0.171, 0.6682], ["O", 0.3146, 0.9958, 0.9044], ["O", 0.8511, 0.5152, 0.9082], ["O", 0.804, 0.2495, 0.7776], ["N", 0.1101, 0.4327, 0.7907], ["N", 0.1675, 0.1953, 0.9085], ["Hf", 0.4737, 0.6264, 0.692], ["O", 0.2598, 0.0516, 0.8489], ["O", 0.5452, 0.0596, 0.8516], ["Hf", 0.5189, 0.3349, 0.6965], ["Hf", 0.9909, 0.1836, 0.9337], ["O", 0.9742, 0.5025, 0.961], ["Hf", 0.2885, 0.2819, 0.7481], ["Hf", 0.7504, 0.1329, 0.8754], ["O", 0.3586, 0.3681, 0.8468], ["Hf", 0.8426, 0.811, 0.695], ["O", 0.841, 0.6727, 0.6642], ["O", 0.6739, 0.3369, 0.6655], ["O", 0.6733, 0.7086, 0.8974], ["O", 0.5596, 0.3013, 0.7955], ["O", 0.9207, 0.5332, 0.7212], ["O", 0.1387, 0.3032, 0.6676], ["Hf", 0.9656, 0.2676, 0.8163], ["O", 0.19, 0.6288, 0.7366], ["N", 0.0102, 0.0204, 0.9602], ["N", 0.95, 0.2877, 0.7237], ["N", 0.1529, 0.4769, 0.8552], ["Hf", 0.1627, 0.6166, 0.8138], ["N", 0.9381, 0.3053, 0.9056], ["O", 0.6727, 0.8449, 0.9637], ["Hf", 0.5191, 0.8871, 0.8232], ["N", 0.3937, 0.1816, 0.7327], ["O", 0.4683, 0.8129, 0.908], ["O", 0.3222, 0.1724, 0.9606]]}, "structure_after_r2scan": {"lattice_angstrom": [[9.228, 5.328, 0.0], [-9.228, 5.328, 0.0], [0.0, 0.0, 43.598]], "sites_fractional": [["Si", 0.0007, 0.4974, 0.6287], ["Si", 0.1687, 0.8338, 0.6282], ["Si", 0.0018, 0.9959, 0.6292], ["Si", 0.1624, 0.3259, 0.6303], ["Si", 0.3317, 0.6627, 0.6294], ["Si", 0.3374, 0.1649, 0.629], ["Si", 0.5044, 0.4949, 0.6268], ["Si", 0.6639, 0.8248, 0.629], ["Si", 0.5016, 0.997, 0.6286], ["Si", 0.6707, 0.3319, 0.6272], ["Si", 0.8355, 0.6638, 0.6269], ["Si", 0.8325, 0.1644, 0.6298], ["C", 0.1678, 0.6656, 0.6148], ["C", 0.3357, 0.9992, 0.6145], ["C", 0.169, 0.1634, 0.6153], ["C", 0.333, 0.4951, 0.6158], ["C", 0.4988, 0.8288, 0.6145], ["C", 0.5017, 0.3286, 0.6136], ["C", 0.6677, 0.663, 0.6131], ["C", 0.8333, 0.9964, 0.6156], ["C", 0.6675, 0.164, 0.614], ["C", 0.8352, 0.4978, 0.6133], ["C", 0.0022, 0.8322, 0.6136], ["C", 0.9999, 0.33, 0.6145], ["Si", 0.1669, 0.6665, 0.5711], ["Si", 0.3338, 0.0001, 0.571], ["Si", 0.167, 0.166, 0.5714], ["Si", 0.3327, 0.499, 0.5714], ["Si", 0.4996, 0.8323, 0.5711], ["Si", 0.5, 0.3321, 0.5704], ["Si", 0.6668, 0.6664, 0.5704], ["Si", 0.8332, 0.9994, 0.5715], ["Si", 0.6671, 0.1662, 0.5709], ["Si", 0.8337, 0.4995, 0.5705], ["Si", 0.0005, 0.8335, 0.5707], ["Si", 0.9996, 0.3324, 0.5712], ["C", 0.1667, 0.5, 0.5565], ["C", 0.3333, 0.8333, 0.5565], ["C", 0.1667, 1.0, 0.5565], ["C", 0.3333, 0.3333, 0.5565], ["C", 0.5, 0.6667, 0.5565], ["C", 0.5, 0.1667, 0.5565], ["C", 0.6667, 0.5, 0.5565], ["C", 0.8333, 0.8333, 0.5565], ["C", 0.6667, 1.0, 0.5565], ["C", 0.8333, 0.3333, 0.5565], ["C", 0.0, 0.6667, 0.5565], ["C", 0.0, 0.1667, 0.5565], ["Si", 0.1667, 0.5, 0.5131], ["Si", 0.3333, 0.8333, 0.5131], ["Si", 0.1667, 1.0, 0.5131], ["Si", 0.3333, 0.3333, 0.5131], ["Si", 0.5, 0.6667, 0.5131], ["Si", 0.5, 0.1667, 0.5131], ["Si", 0.6667, 0.5, 0.5131], ["Si", 0.8333, 0.8333, 0.5131], ["Si", 0.6667, 1.0, 0.5131], ["Si", 0.8333, 0.3333, 0.5131], ["Si", 0.0, 0.6667, 0.5131], ["Si", 0.0, 0.1667, 0.5131], ["C", 0.1667, 0.6667, 0.4986], ["C", 0.3333, 0.0, 0.4986], ["C", 0.1667, 0.1667, 0.4986], ["C", 0.3333, 0.5, 0.4986], ["C", 0.5, 0.8333, 0.4986], ["C", 0.5, 0.3333, 0.4986], ["C", 0.6667, 0.6667, 0.4986], ["C", 0.8333, 0.0, 0.4986], ["C", 0.6667, 0.1667, 0.4986], ["C", 0.8333, 0.5, 0.4986], ["C", 0.0, 0.8333, 0.4986], ["C", 0.0, 0.3333, 0.4986], ["Si", 0.1667, 0.6667, 0.4553], ["Si", 0.3333, 0.0, 0.4553], ["Si", 0.1667, 0.1667, 0.4553], ["Si", 0.3333, 0.5, 0.4553], ["Si", 0.5, 0.8333, 0.4553], ["Si", 0.5, 0.3333, 0.4553], ["Si", 0.6667, 0.6667, 0.4553], ["Si", 0.8333, 0.0, 0.4553], ["Si", 0.6667, 0.1667, 0.4553], ["Si", 0.8333, 0.5, 0.4553], ["Si", 0.0, 0.8333, 0.4553], ["Si", 0.0, 0.3333, 0.4553], ["C", 1.0, 0.5, 0.441], ["C", 0.1667, 0.8333, 0.441], ["C", 0.0, 0.0, 0.441], ["C", 0.1667, 0.3333, 0.441], ["C", 0.3333, 0.6667, 0.441], ["C", 0.3333, 0.1667, 0.441], ["C", 0.5, 0.5, 0.441], ["C", 0.6667, 0.8333, 0.441], ["C", 0.5, 1.0, 0.441], ["C", 0.6667, 0.3333, 0.441], ["C", 0.8333, 0.6667, 0.441], ["C", 0.8333, 0.1667, 0.441], ["Si", 1.0, 0.5, 0.3976], ["Si", 0.1667, 0.8333, 0.3976], ["Si", 0.0, 0.0, 0.3976], ["Si", 0.1667, 0.3333, 0.3976], ["Si", 0.3333, 0.6667, 0.3976], ["Si", 0.3333, 0.1667, 0.3976], ["Si", 0.5, 0.5, 0.3976], ["Si", 0.6667, 0.8333, 0.3976], ["Si", 0.5, 1.0, 0.3976], ["Si", 0.6667, 0.3333, 0.3976], ["Si", 0.8333, 0.6667, 0.3976], ["Si", 0.8333, 0.1667, 0.3976], ["C", 0.1667, 0.6667, 0.3831], ["C", 0.3333, 0.0, 0.3831], ["C", 0.1667, 0.1667, 0.3831], ["C", 0.3333, 0.5, 0.3831], ["C", 0.5, 0.8333, 0.3831], ["C", 0.5, 0.3333, 0.3831], ["C", 0.6667, 0.6667, 0.3831], ["C", 0.8333, 0.0, 0.3831], ["C", 0.6667, 0.1667, 0.3831], ["C", 0.8333, 0.5, 0.3831], ["C", 0.0, 0.8333, 0.3831], ["C", 0.0, 0.3333, 0.3831], ["H", 0.1667, 0.6667, 0.3585], ["H", 0.3333, 0.0, 0.3585], ["H", 0.1667, 0.1667, 0.3585], ["H", 0.3333, 0.5, 0.3585], ["H", 0.5, 0.8333, 0.3585], ["H", 0.5, 0.3333, 0.3585], ["H", 0.6667, 0.6667, 0.3585], ["H", 0.8333, 0.0, 0.3585], ["H", 0.6667, 0.1667, 0.3585], ["H", 0.8333, 0.5, 0.3585], ["H", 0.0, 0.8333, 0.3585], ["H", 0.0, 0.3333, 0.3585], ["Si", 0.9948, 0.5017, 0.9988], ["Si", 0.1621, 0.8364, 0.9989], ["Si", 0.9992, 0.0032, 0.9997], ["Si", 0.1675, 0.3369, 0.9996], ["Si", 0.3353, 0.6707, 0.9997], ["Si", 0.3307, 0.1682, 0.9999], ["Si", 0.5004, 0.505, 0.9993], ["Si", 0.6684, 0.8378, 0.0012], ["Si", 0.4981, 0.0019, 0.0004], ["Si", 0.661, 0.3349, 0.0016], ["Si", 0.8335, 0.6685, 0.9994], ["Si", 0.8309, 0.1707, 0.0012], ["C", 0.1651, 0.6689, 0.0125], ["C", 0.3306, 0.0018, 0.0139], ["C", 0.166, 0.1697, 0.0144], ["C", 0.3326, 0.5034, 0.014], ["C", 0.5002, 0.8361, 0.0149], ["C", 0.4955, 0.3355, 0.0144], ["C", 0.6679, 0.6695, 0.0142], ["C", 0.8338, 0.0048, 0.0144], ["C", 0.664, 0.1682, 0.0149], ["C", 0.8307, 0.5015, 0.0147], ["C", 0.998, 0.8359, 0.0142], ["C", 0.0004, 0.3374, 0.0137], ["Si", 0.1662, 0.6668, 0.057], ["Si", 0.3324, 0.0001, 0.0575], ["Si", 0.1666, 0.1671, 0.0576], ["Si", 0.3331, 0.5005, 0.0574], ["Si", 0.4999, 0.8336, 0.0578], ["Si", 0.4987, 0.3336, 0.0577], ["Si", 0.667, 0.6666, 0.0575], ["Si", 0.8337, 0.0008, 0.0578], ["Si", 0.666, 0.1665, 0.058], ["Si", 0.833, 0.5004, 0.0577], ["Si", 0.9997, 0.8337, 0.0575], ["Si", 0.0004, 0.3344, 0.0574], ["C", 0.1667, 0.5, 0.0721], ["C", 0.3333, 0.8333, 0.0721], ["C", 0.1667, 1.0, 0.0721], ["C", 0.3333, 0.3333, 0.0721], ["C", 0.5, 0.6667, 0.0721], ["C", 0.5, 0.1667, 0.0721], ["C", 0.6667, 0.5, 0.0721], ["C", 0.8333, 0.8333, 0.0721], ["C", 0.6667, 1.0, 0.0721], ["C", 0.8333, 0.3333, 0.0721], ["C", 0.0, 0.6667, 0.0721], ["C", 0.0, 0.1667, 0.0721], ["Si", 0.1667, 0.5, 0.1155], ["Si", 0.3333, 0.8333, 0.1155], ["Si", 0.1667, 1.0, 0.1155], ["Si", 0.3333, 0.3333, 0.1155], ["Si", 0.5, 0.6667, 0.1155], ["Si", 0.5, 0.1667, 0.1155], ["Si", 0.6667, 0.5, 0.1155], ["Si", 0.8333, 0.8333, 0.1155], ["Si", 0.6667, 1.0, 0.1155], ["Si", 0.8333, 0.3333, 0.1155], ["Si", 0.0, 0.6667, 0.1155], ["Si", 0.0, 0.1667, 0.1155], ["C", 0.1667, 0.6667, 0.13], ["C", 0.3333, 0.0, 0.13], ["C", 0.1667, 0.1667, 0.13], ["C", 0.3333, 0.5, 0.13], ["C", 0.5, 0.8333, 0.13], ["C", 0.5, 0.3333, 0.13], ["C", 0.6667, 0.6667, 0.13], ["C", 0.8333, 0.0, 0.13], ["C", 0.6667, 0.1667, 0.13], ["C", 0.8333, 0.5, 0.13], ["C", 0.0, 0.8333, 0.13], ["C", 0.0, 0.3333, 0.13], ["Si", 0.1667, 0.6667, 0.1733], ["Si", 0.3333, 0.0, 0.1733], ["Si", 0.1667, 0.1667, 0.1733], ["Si", 0.3333, 0.5, 0.1733], ["Si", 0.5, 0.8333, 0.1733], ["Si", 0.5, 0.3333, 0.1733], ["Si", 0.6667, 0.6667, 0.1733], ["Si", 0.8333, 0.0, 0.1733], ["Si", 0.6667, 0.1667, 0.1733], ["Si", 0.8333, 0.5, 0.1733], ["Si", 0.0, 0.8333, 0.1733], ["Si", 0.0, 0.3333, 0.1733], ["C", 1.0, 0.5, 0.1876], ["C", 0.1667, 0.8333, 0.1876], ["C", 0.0, 0.0, 0.1876], ["C", 0.1667, 0.3333, 0.1876], ["C", 0.3333, 0.6667, 0.1876], ["C", 0.3333, 0.1667, 0.1876], ["C", 0.5, 0.5, 0.1876], ["C", 0.6667, 0.8333, 0.1876], ["C", 0.5, 1.0, 0.1876], ["C", 0.6667, 0.3333, 0.1876], ["C", 0.8333, 0.6667, 0.1876], ["C", 0.8333, 0.1667, 0.1876], ["Si", 1.0, 0.5, 0.231], ["Si", 0.1667, 0.8333, 0.231], ["Si", 0.0, 0.0, 0.231], ["Si", 0.1667, 0.3333, 0.231], ["Si", 0.3333, 0.6667, 0.231], ["Si", 0.3333, 0.1667, 0.231], ["Si", 0.5, 0.5, 0.231], ["Si", 0.6667, 0.8333, 0.231], ["Si", 0.5, 1.0, 0.231], ["Si", 0.6667, 0.3333, 0.231], ["Si", 0.8333, 0.6667, 0.231], ["Si", 0.8333, 0.1667, 0.231], ["C", 0.1667, 0.6667, 0.2455], ["C", 0.3333, 0.0, 0.2455], ["C", 0.1667, 0.1667, 0.2455], ["C", 0.3333, 0.5, 0.2455], ["C", 0.5, 0.8333, 0.2455], ["C", 0.5, 0.3333, 0.2455], ["C", 0.6667, 0.6667, 0.2455], ["C", 0.8333, 0.0, 0.2455], ["C", 0.6667, 0.1667, 0.2455], ["C", 0.8333, 0.5, 0.2455], ["C", 0.0, 0.8333, 0.2455], ["C", 0.0, 0.3333, 0.2455], ["H", 0.1667, 0.6667, 0.27], ["H", 0.3333, 0.0, 0.27], ["H", 0.1667, 0.1667, 0.27], ["H", 0.3333, 0.5, 0.27], ["H", 0.5, 0.8333, 0.27], ["H", 0.5, 0.3333, 0.27], ["H", 0.6667, 0.6667, 0.27], ["H", 0.8333, 0.0, 0.27], ["H", 0.6667, 0.1667, 0.27], ["H", 0.8333, 0.5, 0.27], ["H", 0.0, 0.8333, 0.27], ["H", 0.0, 0.3333, 0.27], ["O", 0.7213, 0.9464, 0.8488], ["Ti", 0.4774, 0.3879, 0.8084], ["Ti", 0.9818, 0.6818, 0.9324], ["Hf", 0.3593, 0.3399, 0.9334], ["Hf", 0.8054, 0.0581, 0.7588], ["Hf", 0.5352, 0.5339, 0.8691], ["O", 0.8349, 0.1852, 0.9631], ["Hf", 0.5743, 0.1827, 0.7601], ["N", 0.1546, 0.8386, 0.9585], ["O", 0.2988, 0.8866, 0.7196], ["O", 0.1378, 0.14, 0.7204], ["Hf", 0.1108, 0.6764, 0.6992], ["Ti", 0.1364, 0.003, 0.9346], ["O", 0.3693, 0.5109, 0.9031], ["N", 0.963, 0.8485, 0.8409], ["N", 0.8251, 0.1641, 0.6702], ["O", 0.8181, 0.7241, 0.7772], ["N", 0.0038, 0.8432, 0.9052], ["N", 0.0255, 0.8161, 0.7176], ["O", 0.1708, 0.3319, 0.9613], ["Hf", 0.997, 0.4468, 0.7554], ["N", 0.4946, 0.5125, 0.9601], ["N", 0.0056, 0.6222, 0.7856], ["O", 0.3576, 0.7187, 0.7928], ["O", 0.4712, 0.4926, 0.7753], ["N", 0.5061, 0.749, 0.7286], ["O", 0.3272, 0.6536, 0.6678], ["O", 0.3017, 0.7873, 0.8462], ["O", 0.9638, 0.0921, 0.7888], ["O", 0.5113, 0.9958, 0.666], ["Hf", 0.3934, 0.8241, 0.7514], ["N", 0.8349, 0.9827, 0.7181], ["O", 0.6095, 0.0322, 0.7354], ["Hf", 0.1366, 0.8358, 0.8696], ["O", 0.8492, 0.6703, 0.9617], ["N", 0.9967, 0.4991, 0.668], ["Hf", 0.6176, 0.6887, 0.7594], ["O", 0.4033, 0.4257, 0.716], ["N", 0.6517, 0.5349, 0.8327], ["O", 0.354, 0.6876, 0.9615], ["O", 0.4856, 0.9934, 0.9631], ["O", 0.8385, 0.0195, 0.9042], ["O", 0.4802, 0.9929, 0.7861], ["Hf", 0.6529, 0.9772, 0.6929], ["Ti", 0.8497, 0.3601, 0.6925], ["Hf", 0.5417, 0.6946, 0.9357], ["O", 0.6328, 0.1834, 0.9042], ["N", 0.8421, 0.2937, 0.8465], ["Ti", 0.9931, 0.1748, 0.6958], ["O", 0.6799, 0.6439, 0.7192], ["O", 0.1765, 0.8459, 0.666], ["N", 0.0518, 0.1622, 0.8467], ["O", 0.4882, 0.339, 0.8966], ["O", 0.6743, 0.3156, 0.7224], ["O", 0.4791, 0.6803, 0.8492], ["Hf", 0.8629, 0.6518, 0.8187], ["O", 0.6562, 0.8744, 0.7836], ["O", 0.5168, 0.4851, 0.6644], ["Hf", 0.4527, 0.1435, 0.8777], ["O", 0.2834, 0.2275, 0.7938], ["Ti", 0.1861, 0.3039, 0.8696], ["Hf", 0.7913, 0.3305, 0.9358], ["N", 0.6518, 0.805, 0.6689], ["Hf", 0.3132, 0.6538, 0.8796], ["Hf", 0.2189, 0.0101, 0.7024], ["Ti", 0.9992, 0.7696, 0.7602], ["Hf", 0.9711, 0.458, 0.8765], ["Hf", 0.842, 0.8749, 0.877], ["O", 0.0042, 0.9904, 0.6675], ["O", 0.1195, 0.9306, 0.7798], ["Hf", 0.1148, 0.0484, 0.8163], ["O", 0.0108, 0.631, 0.8461], ["N", 0.1552, 0.6839, 0.9029], ["Hf", 0.3352, 0.8475, 0.936], ["O", 0.6501, 0.3283, 0.9645], ["O", 0.3533, 0.1694, 0.6682], ["O", 0.3145, 0.9882, 0.9046], ["O", 0.8521, 0.5082, 0.9082], ["O", 0.8097, 0.2418, 0.7769], ["N", 0.1117, 0.4252, 0.7907], ["N", 0.1678, 0.1877, 0.9086], ["Hf", 0.4721, 0.6215, 0.6919], ["O", 0.2618, 0.0419, 0.8486], ["O", 0.5442, 0.0484, 0.8524], ["Hf", 0.5223, 0.3325, 0.6966], ["Hf", 0.9911, 0.1784, 0.9338], ["O", 0.9735, 0.4982, 0.9611], ["Hf", 0.2916, 0.2774, 0.7483], ["Hf", 0.7489, 0.1228, 0.8759], ["O", 0.3627, 0.3626, 0.8464], ["Hf", 0.8445, 0.808, 0.6949], ["O", 0.8404, 0.6705, 0.6639], ["O", 0.6764, 0.3359, 0.6653], ["O", 0.6745, 0.7015, 0.8975], ["O", 0.571, 0.3004, 0.795], ["O", 0.9246, 0.5287, 0.721], ["O", 0.1401, 0.3028, 0.6674], ["Hf", 0.9692, 0.2587, 0.8165], ["O", 0.1927, 0.6216, 0.7362], ["N", 0.0093, 0.0142, 0.9601], ["N", 0.958, 0.2878, 0.7225], ["N", 0.1546, 0.4669, 0.8555], ["Hf", 0.1646, 0.6084, 0.8138], ["N", 0.9328, 0.296, 0.9061], ["O", 0.6714, 0.8398, 0.9637], ["Hf", 0.5201, 0.8786, 0.8238], ["N", 0.398, 0.1778, 0.7328], ["O", 0.4684, 0.8067, 0.9082], ["O", 0.3216, 0.1675, 0.961]]}, "definitions": "The barrier for holes is the channel's valence edge less the insulator's, and that for electrons is the insulator's conduction edge less the channel's. By our own rule, the glass's valence edge passes over one filled level for every 20 anions, which in oxides usually puts it 0.2 to 0.7 eV under the highest, and with nitrogen can put it further. Its conduction edge passes over up to as many empty levels that are spread over fewer than ten atoms.", "run_times": ["r²SCAN and HSE06 on the channel's crystal (8 atoms): 8 s on 16 vCPUs (Intel Xeon).", "melt, quench and vibrations of the glass with PET-MAD, 6 runs (104 atoms): 1,511 to 1,883 s each on 4 vCPUs (AMD EPYC).", "r²SCAN relaxation of the glass in the DFT code, 6 runs (104 atoms): 272 to 624 s each on 16 vCPUs (AMD EPYC, Intel Xeon).", "levels of the glass in the DFT code, once with HSE06 and twice with dielectric-dependent PBE0, 6 runs (104 atoms): 432 to 703 s each on 16 vCPUs (AMD EPYC, Intel Xeon).", "melt and quench of the insulator on the channel with PET-MAD, 10 runs (277 atoms): 632 to 1,526 s each on 16 vCPUs (AMD EPYC, Intel Xeon).", "r²SCAN relaxation of the stack in the DFT code, 10 runs (373 atoms): 254 to 580 s each on 16 vCPUs (AMD EPYC, Intel Xeon)."]}